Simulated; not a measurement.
{"formula": "Ba2PuN3", "space_group": "Cmcm", "property": "relaxed structure and formation energy", "method": {"name": "r²SCAN", "program": "dft", "known_error": "On compounds of Pa to Cm in our tests, with or without rVV10, it missed over 50 measured formation enthalpies by 0.07 to 0.08 eV per atom and 147 volumes by 2.2% on average."}, "notes": ["A learned potential took the relaxation's first steps, and DFT finished it. No distortion of lower symmetry was looked for, except any that an order of spins or orbitals brings, so the crystal may be unstable against one.", "The values with spin–orbit coupling rest on a further run, with no atom moved and the spins started along c. All the others leave it out. With Pa to Cm we haven't tested the coupling's effect on the formation energy against measurement, and it can differ much between functionals and between programs.", "The hull is built from a list of measured and predicted phases of these elements, in the same method. Most of those were relaxed by a learned potential and then loosely by DFT, which in a few left the potential's cell as it was.", "In our tests the cohesive energies of Th to Cm missed by up to 1 eV per atom.", "The density takes Pu's mass number as 244.", "A label such as N1 counts that element's sites, in the structure's order.", "The formation energy is relative to bcc Ba, distorted δ-Pu (not its usual form, antiferromagnetic in r²SCAN, unlike the real metal) and N₂ molecules.", "Our list of phases has no other structure of this formula, so none was compared.", "A partly filled 5f shell has several states in r²SCAN, and a calculation can end in one that is up to 0.1 eV per atom above the lowest, with another gap and another ranking of the magnetic orders.", "The moments on plutonium are the spins alone, without the orbital moment, which opposes the spin and is usually as large or larger. The real moments on plutonium, and their order, may be quite different, or they may vanish.", "Plutonium has no stable isotope, so this crystal is radioactive.", "With spin–orbit coupling a gap in r²SCAN is usually too narrow, so it needn't be nearer the real one than the gap without.", "r²SCAN can choose the wrong magnetic order, or give one to a crystal that really has none."], "values": {"formation_energy_eV_per_atom": -1.013, "energy_above_hull_meV_per_atom": 2, "cohesive_energy_eV_per_atom": 4.63, "band_gap_eV": 0.62, "gap_is_direct": true, "least_direct_gap_eV": 0.62, "density_g_per_cm3": 7.45, "volume_Å3_per_atom": 20.82, "magnetic_order": "antiferromagnetic", "kind_of_order_is_decided_in_this_method": true, "net_moment_μB_per_formula_unit": 0.0, "formation_energy_with_spin_orbit_eV_per_atom": -1.069, "band_gap_with_spin_orbit_eV": 0.5, "dimensions_of_bonding": 3, "is_polar": false, "nearest_neighbours_Å": {"Pu–N": 1.95, "Ba–N": 2.81}, "neighbours": {"Ba": "7 N at 2.81 to 3.11 Å", "Pu": "4 N (2 at 1.95 and 2 at 2.17 Å) [PuN₄, with angles of 90, 93 and 170°]", "N1": "2 Pu at 2.17 Å (180° apart) and 4 Ba at 2.89 Å", "N2": "1 Pu at 1.95 Å and 5 Ba at 2.81 to 3.11 Å"}, "shortest_distances_of_other_pairs_Å": {"Ba–Pu": 3.51}, "lowest_mixture_of_other_formulas": [{"formula": "BaPuN2", "space_group": "P6_3/mmc", "share_of_atoms": 0.667, "formation_energy_eV_per_atom": -1.197, "structure_is_by_analogy": true}, {"formula": "Ba12N7", "space_group": "P2/m", "share_of_atoms": 0.186, "formation_energy_eV_per_atom": -0.624, "structure_is_from": "our own calculations"}, {"formula": "BaN2", "space_group": "C2/c", "share_of_atoms": 0.147, "formation_energy_eV_per_atom": -0.68, "structure_is_from": "the Materials Project"}], "energy_above_that_mixture_meV_per_atom": 2}, "structure": {"cell": {"a": 13.617, "b": 5.956, "c": 6.16}, "sites": [["Ba", "8g", 0.1509, 0.2213, 0.25], ["Pu", "4c", 0, 0.7427, 0.25], ["N", "4a", 0, 0, 0], ["N", "8g", 0.1427, 0.7152, 0.25]], "relaxed_in": "r²SCAN", "before_relaxation": {"source": "a calculated one from the Alexandria database", "space_group": "Cmcm", "cell": {"a": 13.807, "b": 6.039, "c": 6.141}, "sites": [["Ba", "8g", 0.1501, 0.2239, 0.25], ["Pu", "4c", 0, 0.7446, 0.25], ["N", "4a", 0, 0, 0], ["N", "8g", 0.1419, 0.7208, 0.25]]}}, "notes_on_the_results": {"notes": ["Through its 7 N, Ba shares faces with 2 Ba and 1 Pu, edges with 7 Ba and 2 Pu, and corners with 6 Ba and 2 Pu. Through its 4 N, Pu shares faces with 2 Ba, edges with 4 Ba, and corners with 4 Ba and 2 Pu (Pu–N–Pu 180°).", "The relaxed crystal is itself among the listed phases, one from Alexandria.", "Its gap is called direct or indirect in the zone of the magnetic cell, which is twice as large as the crystal's primitive cell and folds its bands. r²SCAN puts the filled 5f levels of plutonium too high and the empty ones too low, so the real gap may be much wider than r²SCAN's.", "Spin–orbit coupling changes the gap by at most a third, and on average narrows the direct gaps by under a third of the least one, so the bands are taken not to be inverted by it."]}, "run_times": {"relaxation_and_ground_state": ["The learned potential PET-OMat, first guess at the structure, which DFT may not use (12 atoms): 10 s on 4 vCPUs (AMD EPYC).", "r²SCAN single point, 5 runs (12 atoms): from 31 s (144 k-points, light settings) to 2.1 min (36 k-points, spin-polarised) on 4 vCPUs (AMD EPYC), summing to 5.6 min.", "r²SCAN single point, 19 runs (spin-polarised): from 19 s (12 atoms, 192 k-points, light settings) to 1.8 min (24 atoms, 72 k-points, light settings) on 16 vCPUs, summing to 17 min.", "r²SCAN relaxation, 3 runs (spin-polarised): from 2.2 min (24 atoms, 40 k-points, 7 steps) to 3.0 min (24 atoms, 48 k-points, 7 steps) on 16 vCPUs (AMD EPYC), summing to 7.5 min.", "r²SCAN single point with band energies, 3 runs (24 atoms, spin-polarised): from 32 s (24 k-points, bands at 10 k-points) to 91 s (80 k-points, bands at 86 k-points) on 16 vCPUs (AMD EPYC), summing to 3.0 min.", "r²SCAN+SOC single point with band energies, 2 runs (24 atoms, 24 k-points): 6.4 min (bands at 10 k-points) and 25 min (with a search for the band edges over many further k-points) on 16 vCPUs (AMD EPYC).", "Together these used 16 vCPU-hours."]}}